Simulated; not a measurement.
{"formula": "LaNi8P2", "space_group": "C2/m", "property": "orbital make-up of the electronic states", "method": {"name": "r²SCAN, with Löwdin's projections of the states", "program": "our DFT code", "known_error": "In our tests on 61 crystals, our DFT code and VASP agreed within 0.05 eV on a centre and 1 point on a share nine times in ten, but another choice of orbitals often changes a share by 10 to 60% of itself, and typically moves a centre by 0.1 eV, or by 0.3 for an early metal's d and 0.7 for a metal's p."}, "notes": ["Our DFT code projects the states on free atoms' orbitals, made orthogonal by Löwdin's method, and our own script averages over energy, so counts and shares are approximate.", "A shell's centre is the mean energy of the middle 80% of its filled states, over all its element's atoms, and its marks are the means around their 10% and 90% points. Its count includes its share of the bonds, so a formally empty shell has one too.", "Energies are from the Fermi level, and states are counted down to −12 eV, or −17 for La 5d and P 3p. A shell may have gaps between its marks, so its centre is a mean and needn't be a level. Weight in a distant band can pull a mark far out, and the centre too.", "Densities of states are of both spins, and are converged to about 5%, except beside narrow peaks and in dips. Those at the Fermi level are averaged over about 0.1 eV, so beside a steep edge they take in its tail.", "The rest of the states lies in shells that aren't named, such as most elements' outer s, or in no orbital, as between the atoms. Most metals' empty p shells aren't projected on, so their neighbours' counts and shares take in part of that weight.", "The d shell of La is wide enough to take in part of the neighbours' states, so its weight in the filled states and at the Fermi level can be too high.", "The f shell of La is empty in the free atom, so its count is mixed in from other states, and its weight in the filled states and at the Fermi level depends much on the projection."], "values": {"filled_shells": {"La 5d": {"electrons_per_atom": 2.5, "centre_eV": -3.16, "lower_mark_eV": -8.5, "upper_mark_eV": -0.9}, "La 4f": {"electrons_per_atom": 0.2, "centre_eV": -1.99, "lower_mark_eV": -4.8, "upper_mark_eV": -0.5}, "Ni 3d": {"electrons_per_atom": 8.8, "centre_eV": -2.04, "lower_mark_eV": -3.8, "upper_mark_eV": -0.7}, "P 3p": {"electrons_per_atom": 3.8, "centre_eV": -5.47, "lower_mark_eV": -7.2, "upper_mark_eV": -2.0}}, "states_at_the_fermi_level_per_eV_per_atom": 0.59, "mean_states_per_eV_per_atom_in_ranges_from_the_fermi_level": {"−1.5 to 0 eV": 1.6, "−0.3 to 0 eV": 0.73, "0 to 0.3 eV": 0.61, "0 to 1.5 eV": 0.5}, "shares_at_the_fermi_level_percent": {"Ni 3d": 77, "P 3p": 9, "La 5d": 5, "La 4f": 1, "the rest": 9}, "states_at_the_fermi_level_per_eV_per_atom_of_its_element": {"La 5d": 0.35, "La 4f": 0.04, "Ni 3d": 0.62, "P 3p": 0.28}}, "structure": {"cell": {"a": 10.921, "b": 3.692, "c": 8.709, "beta": 128.47}, "sites": [["La", "2a", 0, 0, 0], ["Ni", "4i", 0.0394, 0, 0.392], ["Ni", "4i", 0.2366, 0, 0.8851], ["Ni", "4i", 0.3178, 0, 0.6384], ["Ni", "4i", 0.3386, 0, 0.3703], ["P", "4i", 0.4256, 0, 0.2082]], "relaxed_in": "r²SCAN", "starting_structure": "a calculated one, made by putting other elements into a structure from the Materials Project or the Crystallography Open Database and relaxing it with the learned potential PET-OMat"}, "ground_state": {"method": "r²SCAN", "program": "our DFT code", "energy_above_hull_meV_per_atom": 30, "magnetic_order": "none"}, "notes_on_the_results": {"notes": ["Within 1.5 eV of the Fermi level the density of states, per eV and atom and averaged over about 0.1 eV, is highest (2.28) at −1.05 eV. Within 1.5 eV of the Fermi level it is lowest (0.37) at the upper end of that range."]}, "run_times": {"this_property": ["Our DFT code, r²SCAN single point with density of states (11 atoms, 11×11×11 k-mesh, 19×19×19 k-mesh for the density of states): 2.4 min on 16 vCPUs (AMD EPYC)."]}}